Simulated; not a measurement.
{"formula": "MgTaNi4", "space_group": "F-43m", "property": "orbital make-up of the electronic states", "method": {"name": "r²SCAN, with Löwdin's projections of the states", "program": "our DFT code", "known_error": "In our tests on 61 crystals, our DFT code and VASP agreed within 0.05 eV on a centre and 1 point on a share nine times in ten, but another choice of orbitals often changes a share by 10 to 60% of itself, and typically moves a centre by 0.1 eV, or by 0.3 for an early metal's d and 0.7 for a metal's p."}, "notes": ["Our DFT code projects the states on free atoms' orbitals, made orthogonal by Löwdin's method, and our own script averages over energy, so counts and shares are approximate.", "A shell's centre is the mean energy of the middle 80% of its filled states, over all its element's atoms, and its marks are the means around their 10% and 90% points. Its count includes its share of the bonds, so a formally empty shell has one too.", "Energies are from the Fermi level, and states are counted down to −12 eV, or −17 for Ta 5d. A shell may have gaps between its marks, so its centre is a mean and needn't be a level. Weight in a distant band can pull a mark far out, and the centre too.", "Densities of states are of both spins, and are converged to about 5%, except beside narrow peaks and in dips. Those at the Fermi level are averaged over about 0.1 eV, so beside a steep edge they take in its tail.", "The rest of the states lies in shells that aren't named, such as most elements' outer s, or in no orbital, as between the atoms. Most metals' empty p shells aren't projected on, so their neighbours' counts and shares take in part of that weight.", "These states are calculated without spin–orbit coupling, which would split Ta 5d."], "structure": {"cell": {"a": 6.691}, "sites": [["Mg", "4a", 0, 0, 0], ["Ta", "4c", 0.25, 0.25, 0.25], ["Ni", "16e", 0.6251, 0.6251, 0.6251]], "relaxed_in": "r²SCAN", "starting_structure": "a calculated one from the Alexandria database"}, "values": {"filled_shells": {"Ta 5d": {"electrons_per_atom": 4.2, "centre_eV": -3.03, "lower_mark_eV": -5.0, "upper_mark_eV": -0.8}, "Ni 3d": {"electrons_per_atom": 8.9, "centre_eV": -2.37, "lower_mark_eV": -4.1, "upper_mark_eV": -0.8}}, "states_at_the_fermi_level_per_eV_per_atom": 0.88, "mean_states_per_eV_per_atom_in_ranges_from_the_fermi_level": {"−1.5 to 0 eV": 1.37, "−0.3 to 0 eV": 0.66, "0 to 0.3 eV": 0.83, "0 to 1.5 eV": 0.78}, "shares_at_the_fermi_level_percent": {"Ni 3d": 63, "Ta 5d": 15, "the rest": 23}, "states_at_the_fermi_level_per_eV_per_atom_of_its_element": {"Ta 5d": 0.77, "Ni 3d": 0.83}}, "ground_state": {"method": "r²SCAN", "program": "our DFT code", "energy_above_hull_meV_per_atom": 77, "magnetic_order": "none"}, "notes_on_the_results": {"notes": ["Within 1.5 eV of the Fermi level the density of states, per eV and atom and averaged over about 0.1 eV, is highest (2.80) at −1.40 eV. It stays above half of that from −1.63 to −0.98 eV, which reaches beyond those 1.5 eV. Within 1.5 eV of the Fermi level it is lowest (0.15) at +1.45 eV."]}, "run_times": {"this_property": ["Our DFT code, r²SCAN single point with density of states (6 atoms, 9×9×9 k-mesh, 17×17×17 k-mesh for the density of states): 17 s on 4 vCPUs (AMD EPYC)."]}}